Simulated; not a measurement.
{"formula": "LaIrAl2", "space_group": "R-3m", "property": "optical response and colour of a metal", "method": {"name": "r²SCAN", "program": "dft", "known_error": "In our tests on 21 metals, its reflectance near 633 nm missed the measured one by 4 percentage points in the median, but by 19 to 28 in copper, TiN and AuAl₂, and in an earlier test by 38 in VN."}, "notes": ["The spectrum is that of independent particles, without local fields or spin–orbit coupling. The free electrons' damping isn't calculated, but taken as 0.1 eV. The transitions between bands are smeared by 0.1 eV, and their lifetimes, which would smooth peaks and dips, are left out.", "A reflectance is a flat surface's at normal incidence, and the colour is that of its mirror reflection in daylight. They and ε are means over polarisations. The film is free-standing and has that mean ε, and the sunlight is AM1.5G. The sphere is far smaller than the wavelength, and a value for a range is a mean over photon energy. The dip is the lowest clear local minimum from 390 to 750 nm, and its place is only rough.", "r²SCAN misplaces the f levels of La, so the transitions from or to them are unreliable.", "The lowest plasmon is taken as the first energy at which ε₁ rises through zero with an ε₂ under 2, or under 5 if that zero is sharp. The strongest peak of energy loss can lie far higher. Over 8 eV ε₁ often grazes zero, so the plasmon can be many eV wide, and another zero could have counted. Its energy hasn't been tested against measurement."], "structure": {"cell": {"a": 4.244, "c": 16.545}, "sites": [["La", "3a", 0, 0, 0], ["Ir", "3b", 0, 0, 0.5], ["Al", "6c", 0, 0, 0.2024]], "relaxed_in": "r²SCAN", "starting_structure": "a calculated one from the Alexandria database"}, "values": {"unscreened_plasma_energy_of_free_electrons_eV": 5.0, "least_unscreened_plasma_energy_over_polarisations_eV": 3.08, "polarisation_of_plasmon_and_onset": "across c", "lowest_plasmon_eV": 14.37, "interband_onset_eV": null, "reflectance_percent": {"450 nm": 49, "550 nm": 46, "633 nm": 52, "650 nm": 54}, "permittivity_at_633_nm": {"ε1": -2.3, "ε2": 11}, "dip_in_reflectance": {"wavelength_nm": 520, "reflectance_percent": 44}, "interband_ε2": {"0.5 eV": 40, "0.75 eV": 14, "1 eV": 23, "1.25 eV": 19, "1.5 eV": 16, "2 eV": 11, "3 eV": 6.6, "5 eV": 7.6}, "plasmonic_quality_−ε1/ε2_at_633_nm": 0.2, "colour_CIELAB": {"L*": 74, "a*": 6, "b*": -1, "C*": 6}, "sunlight_absorbed_by_an_opaque_piece_percent": 44, "daylight_through_a_10_nm_film_percent": 38, "width_of_hyperbolic_range_eV": 0.0, "absorption_of_a_small_sphere_in_water_um2_per_um3": {"400 to 700 nm": 23, "700 to 1350 nm": 5.7}, "mean_interband_ε2_from_800_to_2500_nm": 21}, "ground_state": {"method": "r²SCAN", "program": "dft", "energy_above_hull_meV_per_atom": 78, "magnetic_order": "none"}, "notes_on_the_results": {"notes": ["The free electrons' plasma energy is 5.00 eV (5.7 across c and 3.1 along c). The plasmon is given for light polarised across c, where the crystal conducts best. That polarisation's ε₁ first rises through zero at 3.65 eV, but with an ε₂ of 5.1 that is too damped to count as a plasmon. The lowest zero that is sharp, or has little loss, is the plasmon at 14.37 eV.", "Up to 8 eV, the mean ε₂ of the transitions between bands has local peaks of 23 at 1.1 eV and 11 at 4.7 eV. For light polarised across c, the ε₂ of the transitions between bands is already over 1 at 0.3 eV, the lowest energy that is looked at, so no onset is given. A clear window, in which it stays under 1 just above the plasmon, is looked for only where the plasmon lies under 5 eV.", "At 633 nm, by axis, ε is −6.3 + 11i across c and 5.9 + 12i along c. Depending on the polarisation, it reflects 59% across c and 40% along c, a contrast of 19 points.", "Between 0.5 and 5 eV, a small sphere of it in water absorbs with its most prominent peak at 3.16 eV, where its cross-section for each volume is 49 μm² per μm³ and ε is −2.5 + 5.3i for the polarisation that absorbs most. The sphere's plasmon needs ε₁ near −3.5 and a small ε₂.", "From 0.79 eV to 3.65 eV, ε₁ is negative for one polarisation and positive for another, and that is the widest of several such stretches. But to count as hyperbolic it has to be larger in size than ε₂ in both, and no such range is 0.05 eV wide. Within that stretch it comes nearest at 1.62 eV, where ε is −13 + 19i across c and 7.8 + 11i along c.", "The remaining notes are on the crystal's structure and ground state.", "The crystal lies 78 meV per atom above another structure of this formula, one built by analogy with a form of LaIrIn₂, in space group Cmcm."]}, "run_times": {"this_property": ["r²SCAN single point with independent-particle optics (4 atoms, 700 k-points, 175-point k-mesh for the optics, 61 bands, k·p interpolation between the k-points): 53 s on 4 vCPUs (Intel Xeon)."]}}